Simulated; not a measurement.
{"material": "amorphous SiO₂/largely crystalline HfO₂ with an oxide layer of 75% Sc and 25% Sm", "family": "dipole layers between amorphous silica and largely crystalline hafnia", "design": {"dopant": "Sm", "codopant": "Sc", "share": 75}, "added_cations_1e14_per_cm2": {"Sc": 5.44, "Sm": 1.81}, "method": "Learned potentials made this structure. NEP89 quenched the two films, and PET-MAD relaxed them, and then, with every mass set to 25 u, melted the middle of the stack at 5000 K, held it at 3200 K for 4.5 ps, cooled it to 1400 K in 9 ps and then to 100 K, and relaxed it. r²SCAN in our DFT code at 500 eV (PAW, Γ point, dipole correction) then relaxed it for up to 12 steps, towards 0.12 eV/Å. Atoms tagged 0 stayed where the potentials put them, and those tagged 2 moved as one body. The undoped stacks' and crystalline oxides' values were calculated beforehand in our DFT code, with the same PAW files. A threshold shift is the vacuum step of a blank, which is the same stack with a layer of HfO₂, less this stack's. The learned potential is poor for open 4f shells, so it melted Y in place of Sm, and only the DFT relaxation tells the two apart. There Sm is trivalent, with its 4f electrons held in the core, so their levels are left out of the gap.", "check_against_measurements": "This method missed its check: for six elements, differences between mean shifts were 0.32 V off, where 0.25 was allowed and predicting no change gives 0.44. That supports a large change's direction, and not its size. The other quantities are unchecked. Measured with Sc alone, in other stacks: −0.05 V for a whole film of its oxide, with fixed charge taken out (Adachi et al., ECS Transactions 11(4), 157, 2007). No measured shift was compared for Sm.", "limits": "There is no silicon channel, gate metal or fixed charge, and the layer was put at the interface by hand. The potentials have no explicit long-range electrostatics. PET-MAD's energies favour large dipoles more than r²SCAN's do, so it probably exaggerates differences between layers. The slab's free faces can set its gap. The melt's height is fixed by an assumed volume for each oxide, which the added thickness mostly repeats.", "note": "This is one small glass. Its step scatters from glass to glass by 0.6 to 1.2 V, depending on the layer, so only the mean of many is a prediction. A state's shares are as our DFT code divides it among the atoms, and another division would give other shares.", "caution": "Some of these results are doubtful; see the notes after them.", "zero_of_the_shifts": "The blank only adds HfO₂ to HfO₂, which should shift nothing, yet its vacuum step lies 0.26 ± 0.05 V from that of the stack with no layer, for an unknown cause. So the zero of these shifts is unsure by about that much, and those from the blank were mostly more negative than the measured ones. This layer's mean shift is negative from the blank and positive from the stack with no layer, so the calculation doesn't show which way it moves a threshold.", "threshold_shift_of_all_cells_V": {"mean": -0.193, "standard_error": 0.064, "cells": 128, "mean_from_the_stack_with_no_layer": 0.072}, "r2SCAN": {"vacuum_step_hafnia_less_silica_eV": -2.912, "slab_gap_eV": 3.267, "highest_filled_state_shares": {"O": 0.96, "Si": 0.03, "Hf": 0.0, "Sc": 0.01, "Sm": 0.0}, "lowest_empty_state_shares": {"O": 0.39, "Si": 0.0, "Hf": 0.61, "Sc": 0.0, "Sm": 0.0}, "threshold_shift_V": 1.006, "largest_force_left_eV_per_angstrom": 0.116, "dopants": {"Sc": {"effective_coordination_number": 4.74, "oxygen_bond_angstrom": 2.053, "share_of_its_oxygens_on_Si": 0.4, "share_of_its_oxygens_on_Hf": 0.76}, "Sm": {"effective_coordination_number": 5.61, "oxygen_bond_angstrom": 2.317, "share_of_its_oxygens_on_Si": 0.17, "share_of_its_oxygens_on_Hf": 0.83}}, "Si_O_Si_bridges": 41, "oxygens_on_one_Si": 14, "O_O_bonds": 0}, "structure_from_the_learned_potentials": {"cell_angstrom": [10.5, 10.5, 29.0], "elements": "O O O O O Si O Si O O O O Si O Si O Si O Si O O O O Si O Si Si Si O Si O O O Si O Si Si O Si Si O O Si O O Si O Si O O O O O O O Si Si O O O O Si O O O O O O Si O O Si O Hf O O O O Hf Hf O O Hf O O Hf O O Hf O Hf O O O O O Hf O Hf O O O O O O O Hf O O O Hf Hf Hf O O Hf O Hf Hf O O O Hf Hf Hf O O O O O O Hf Hf Hf O O Hf O O O O O O Hf O Sc O Sm Sc O O O O Sm O O O Sc O O Sc Sc O Sc", "tags": "00010111010101100110000000010110111000000010110111001100010111111011110112222121121122112121222212112222122121122112121222111122211211121111121211111111111111111111", "positions_angstrom": [[1.98, 3.914, 7.995], [7.871, 2.614, 8.113], [5.545, 5.747, 6.617], [2.716, 10.345, 10.742], [4.013, 0.08, 6.036], [2.2, 3.238, 11.792], [3.662, 5.847, 10.09], [1.775, 9.14, 14.62], [9.98, 6.447, 5.235], [10.394, 6.079, 12.875], [4.756, 4.007, 8.384], [2.219, 4.506, 12.889], [0.583, 4.335, 8.724], [5.018, 6.97, 12.887], [2.296, 6.734, 10.105], [0.914, 9.46, 8.974], [7.845, 2.907, 6.498], [1.723, 7.349, 11.548], [2.47, 9.758, 9.275], [8.814, 4.104, 5.976], [8.344, 1.584, 5.662], [6.611, 7.559, 8.294], [1.002, 4.284, 5.581], [5.262, 9.753, 6.653], [1.362, 9.98, 6.46], [8.335, 0.04, 6.184], [10.143, 5.045, 6.075], [0.563, 4.569, 12.853], [5.351, 8.254, 6.029], [7.095, 4.554, 11.347], [0.512, 3.446, 11.673], [2.798, 0.661, 8.288], [0.629, 7.971, 14.13], [6.106, 7.43, 11.794], [10.456, 4.176, 14.333], [9.176, 7.733, 5.873], [5.084, 4.227, 6.815], [10.095, 8.07, 7.17], [2.203, 3.553, 6.407], [0.196, 9.522, 7.525], [6.27, 3.27, 6.247], [4.989, 9.603, 8.24], [5.624, 4.791, 16.066], [9.394, 0.018, 7.44], [8.774, 1.38, 10.455], [4.298, 4.364, 9.902], [2.123, 1.965, 6.102], [2.88, 0.278, 12.271], [7.405, 3.897, 12.772], [5.582, 4.151, 10.844], [6.756, 10.362, 6.524], [8.835, 9.25, 5.256], [1.866, 9.956, 13.224], [7.256, 9.667, 9.783], [10.26, 2.956, 8.897], [2.582, 0.539, 6.689], [6.294, 7.138, 6.746], [2.813, 8.097, 9.293], [7.734, 7.048, 6.065], [5.335, 8.063, 10.501], [8.198, 4.023, 10.261], [0.384, 7.671, 12.419], [9.841, 8.683, 11.84], [1.683, 5.804, 16.234], [2.476, 1.831, 12.489], [10.331, 5.324, 7.678], [3.119, 3.365, 10.494], [1.125, 5.559, 9.785], [8.735, 2.659, 9.509], [6.939, 8.703, 12.428], [3.7, 4.014, 5.998], [6.066, 8.771, 9.235], [7.242, 7.569, 18.193], [1.915, 7.34, 22.238], [5.412, 0.658, 23.765], [0.164, 0.971, 21.939], [5.412, 3.465, 23.703], [2.292, 4.345, 18.507], [8.916, 2.09, 22.232], [5.473, 0.684, 17.272], [1.619, 10.117, 18.929], [1.912, 0.658, 23.76], [3.769, 3.286, 19.537], [9.007, 10.112, 19.288], [5.416, 8.718, 23.711], [5.416, 7.342, 22.242], [7.475, 5.062, 18.672], [3.717, 7.015, 18.234], [3.666, 10.006, 23.337], [1.829, 7.602, 20.09], [0.166, 10.008, 23.335], [0.107, 2.006, 17.985], [3.664, 0.972, 21.945], [8.915, 5.905, 23.762], [5.41, 5.904, 23.765], [7.169, 8.75, 21.76], [2.153, 0.736, 17.294], [0.164, 6.224, 21.943], [8.661, 1.077, 17.814], [5.558, 7.604, 20.111], [1.913, 5.904, 23.758], [3.664, 6.225, 21.942], [1.911, 3.465, 23.698], [7.164, 6.226, 21.95], [3.79, 10.055, 17.268], [3.658, 3.494, 21.748], [0.162, 4.754, 23.327], [5.97, 6.384, 16.373], [0.164, 8.745, 21.757], [7.436, 10.091, 17.098], [0.299, 3.335, 19.584], [3.661, 4.754, 23.329], [5.413, 2.09, 22.236], [8.887, 2.552, 19.955], [3.837, 1.976, 17.911], [7.166, 10.008, 23.341], [5.396, 2.202, 20.164], [1.913, 2.09, 22.229], [7.238, 8.962, 19.663], [1.918, 8.716, 23.706], [8.913, 3.466, 23.701], [0.16, 3.496, 21.744], [10.473, 6.109, 15.269], [6.003, 10.089, 13.667], [0.181, 8.837, 19.623], [4.841, 4.4, 17.484], [7.163, 3.499, 21.75], [7.165, 0.975, 21.951], [8.916, 8.717, 23.714], [10.452, 5.244, 19.27], [5.882, 8.633, 15.037], [7.163, 4.755, 23.334], [6.964, 3.408, 19.667], [5.551, 6.209, 18.586], [8.992, 1.772, 15.917], [8.919, 0.659, 23.762], [9.056, 6.256, 18.169], [1.984, 2.365, 20.143], [6.966, 2.052, 18.086], [8.953, 7.124, 16.084], [5.688, 10.073, 19.105], [3.673, 8.748, 21.755], [0.178, 7.609, 18.033], [8.916, 7.344, 22.243], [4.393, 0.055, 12.716], [7.289, 8.186, 16.275], [7.103, 6.2, 11.396], [3.694, 8.945, 19.375], [1.773, 6.332, 18.414], [4.307, 4.924, 15.102], [9.759, 4.841, 16.763], [8.954, 7.562, 20.082], [6.83, 3.886, 15.711], [7.488, 2.441, 14.291], [1.898, 2.518, 16.094], [7.56, 0.621, 13.052], [1.333, 10.117, 15.839], [10.457, 3.044, 16.107], [5.835, 0.99, 15.297], [5.236, 4.735, 19.925], [8.365, 10.112, 11.316], [4.524, 7.066, 14.713], [3.052, 8.27, 14.957], [2.943, 4.17, 16.466]]}, "structure_after_r2SCAN": {"cell_angstrom": [10.5, 10.5, 29.0], "elements": "O O O O O Si O Si O O O O Si O Si O Si O Si O O O O Si O Si Si Si O Si O O O Si O Si Si O Si Si O O Si O O Si O Si O O O O O O O Si Si O O O O Si O O O O O O Si O O Si O Hf O O O O Hf Hf O O Hf O O Hf O O Hf O Hf O O O O O Hf O Hf O O O O O O O Hf O O O Hf Hf Hf O O Hf O Hf Hf O O O Hf Hf Hf O O O O O O Hf Hf Hf O O Hf O O O O O O Hf O Sc O Sm Sc O O O O Sm O O O Sc O O Sc Sc O Sc", "tags": "00010111010101100110000000010110111000000010110111001100010111111011110112222121121122112121222212112222122121122112121222111122211211121111121211111111111111111111", "positions_angstrom": [[1.98, 3.914, 7.995], [7.871, 2.614, 8.113], [5.545, 5.747, 6.617], [2.85, 10.249, 10.698], [4.013, 0.08, 6.036], [2.318, 3.138, 11.722], [3.713, 5.829, 10.077], [2.055, 9.027, 14.571], [9.98, 6.447, 5.235], [10.574, 6.025, 12.807], [4.756, 4.007, 8.384], [2.32, 4.419, 12.805], [0.583, 4.335, 8.724], [5.168, 6.955, 12.847], [2.353, 6.712, 10.04], [0.914, 9.46, 8.974], [7.845, 2.907, 6.498], [1.87, 7.343, 11.499], [2.497, 9.725, 9.226], [8.814, 4.104, 5.976], [8.344, 1.584, 5.662], [6.611, 7.559, 8.294], [1.002, 4.284, 5.581], [5.262, 9.753, 6.653], [1.362, 9.98, 6.46], [8.335, 0.04, 6.184], [10.143, 5.045, 6.075], [0.671, 4.494, 12.697], [5.351, 8.254, 6.029], [7.172, 4.63, 11.257], [0.633, 3.354, 11.544], [2.798, 0.661, 8.288], [0.899, 7.878, 14.075], [6.19, 7.455, 11.711], [10.562, 4.038, 14.159], [9.176, 7.733, 5.873], [5.084, 4.227, 6.815], [10.095, 8.07, 7.17], [2.203, 3.553, 6.407], [0.196, 9.522, 7.525], [6.27, 3.27, 6.247], [4.989, 9.603, 8.24], [6.108, 4.682, 15.888], [9.394, 0.018, 7.44], [8.789, 1.404, 10.452], [4.367, 4.36, 9.896], [2.123, 1.965, 6.102], [3.08, 0.215, 12.205], [7.552, 4.06, 12.698], [5.659, 4.177, 10.834], [6.756, 10.362, 6.524], [8.835, 9.25, 5.256], [2.138, 9.848, 13.19], [7.316, 9.659, 9.71], [10.26, 2.956, 8.897], [2.582, 0.539, 6.689], [6.294, 7.138, 6.746], [2.815, 8.054, 9.176], [7.734, 7.048, 6.065], [5.347, 8.124, 10.491], [8.262, 4.059, 10.199], [0.553, 7.639, 12.383], [9.979, 8.649, 11.87], [2.138, 5.588, 15.999], [2.57, 1.74, 12.437], [10.331, 5.324, 7.678], [3.246, 3.295, 10.453], [1.153, 5.547, 9.792], [8.748, 2.664, 9.48], [7.079, 8.68, 12.335], [3.7, 4.014, 5.998], [6.085, 8.791, 9.206], [7.741, 7.47, 17.983], [2.452, 7.225, 22.028], [5.949, 0.542, 23.556], [0.701, 0.855, 21.73], [5.948, 3.349, 23.494], [2.764, 4.204, 18.304], [9.452, 1.975, 22.023], [5.947, 0.619, 17.097], [2.082, 10.023, 18.767], [2.449, 0.542, 23.551], [4.299, 3.2, 19.319], [9.516, 9.965, 19.077], [5.953, 8.602, 23.502], [5.952, 7.226, 22.033], [7.975, 4.952, 18.496], [4.222, 6.854, 18.015], [4.202, 9.891, 23.128], [2.325, 7.455, 19.881], [0.703, 9.893, 23.126], [0.633, 1.882, 17.795], [4.201, 0.856, 21.736], [9.452, 5.79, 23.553], [5.947, 5.788, 23.556], [7.705, 8.634, 21.551], [2.595, 0.661, 17.13], [0.701, 6.108, 21.734], [9.169, 0.925, 17.584], [6.092, 7.48, 19.916], [2.45, 5.789, 23.549], [4.201, 6.109, 21.733], [2.448, 3.349, 23.489], [7.701, 6.11, 21.741], [4.244, 10.007, 17.07], [4.195, 3.379, 21.539], [0.699, 4.638, 23.118], [6.432, 6.279, 16.194], [0.701, 8.629, 21.548], [7.943, 9.979, 16.858], [0.839, 3.234, 19.37], [4.197, 4.639, 23.12], [5.95, 1.975, 22.027], [9.42, 2.45, 19.766], [4.323, 1.915, 17.694], [7.703, 9.892, 23.132], [5.913, 2.086, 19.948], [2.45, 1.974, 22.02], [7.758, 8.842, 19.455], [2.454, 8.6, 23.497], [9.45, 3.351, 23.492], [0.696, 3.38, 21.535], [10.867, 5.956, 15.126], [6.221, 10.077, 13.596], [0.692, 8.702, 19.408], [5.324, 4.296, 17.317], [7.699, 3.383, 21.541], [7.701, 0.86, 21.742], [9.453, 8.601, 23.505], [10.966, 5.144, 19.105], [6.186, 8.601, 14.984], [7.699, 4.64, 23.125], [7.501, 3.278, 19.458], [6.066, 6.087, 18.398], [9.513, 1.621, 15.734], [9.456, 0.543, 23.553], [9.539, 6.145, 18.005], [2.523, 2.257, 19.943], [7.501, 1.932, 17.894], [9.373, 6.952, 15.946], [6.235, 9.964, 18.889], [4.21, 8.633, 21.546], [0.687, 7.487, 17.804], [9.452, 7.228, 22.033], [4.608, 0.093, 12.653], [7.728, 8.084, 16.055], [7.181, 6.265, 11.225], [4.187, 8.846, 19.156], [2.258, 6.191, 18.182], [4.796, 4.794, 14.924], [10.263, 4.694, 16.657], [9.466, 7.43, 19.878], [7.342, 3.784, 15.629], [8.03, 2.439, 14.037], [2.373, 2.378, 15.861], [7.794, 0.526, 12.926], [1.638, 10.018, 15.791], [10.944, 2.913, 15.916], [6.229, 0.978, 15.17], [5.764, 4.621, 19.745], [8.496, 10.056, 11.196], [4.844, 7.002, 14.703], [3.314, 8.153, 14.953], [3.44, 4.005, 16.258]]}, "notes_on_the_results": {"known_limit": "Where our DFT code holds a lanthanide's 4f shell in the core, it uses pslibrary's PAW files with an added f projector. That projector was set by agreement with VASP, so a repeat in VASP isn't wholly independent. "}, "run_times": ["melt and quench of 2 cells with the learned potential PET-MAD, 64 runs (164 atoms): 2,531 to 5,647 s each on 4 vCPUs (AMD EPYC, Intel Xeon).", "r²SCAN relaxation in our DFT code, 128 runs (164 atoms): 131 to 772 s each on 16 vCPUs (AMD EPYC, Intel Xeon).", "HSE06 single point in our DFT code, 4 runs (164 atoms): 539 to 1,003 s each on 16 vCPUs (AMD EPYC, Intel Xeon)."]}